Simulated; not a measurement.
{"material": "rock-salt SrO with 8 Ba for Sr in 16 formula units, with its cations in a quasi-random order, stress-free", "wanted": "its permittivity, soft modes and gap, as a capacitor's dielectric", "series": ["rock-salt MO with 8 Ba for M in 16 formula units, with its cations in a quasi-random order, stress-free: M changes", "rock-salt SrO with 8 M for Sr in 16 formula units, with its cations in a quasi-random order, stress-free: M changes", "rock-salt SrO with n times 1 Ba for Sr, with its cations in a quasi-random order, stress-free: the share changes"], "method": "Plane-wave PAW DFT in VASP 6.6.1 (a patched build, r10), at 0 K and without spin, in a neutral periodic cell, Sr₈Ba₈O₁₆. It has a cutoff of 600 eV, mostly the GW potentials, a correction for Pulay stress, and 16 k-points, moved a quarter of a step off Γ. Its cations' order is the one in that cell whose pair correlations are nearest to a random alloy's. The learned potential PET-MAD searched for distortions from 34 shaken starts, and PBEsol relaxed its lowest minimum. As the cell repeats, its added Ba atoms form an endless network of sites under 4 Å apart. Each functional relaxed the atoms and the lattice itself, and went on downhill wherever a vibration at Γ was unstable, alone or with a strain, whose stiffness was taken from the learned potential. So only distortions with this cell's period were tried. Force constants are by central differences: along all 93 directions in PBEsol, and along the soft and polar ones (26 in r²SCAN+rVV10 and 23 in the LDA) in the others, with PBEsol's between the rest. Optical permittivities and Born charges are by perturbation theory, which VASP doesn't have for meta-GGAs. So each permittivity that is labelled r²SCAN+rVV10 has that functional's structure and forces, but PBEsol's optical part and Born charges on that structure. For fields of 1 MV/cm, the atoms are relaxed at fixed strain under the field's forces on their zero-field Born charges, with the symmetry that the field leaves. Gaps are on a finer mesh through Γ. A hybrid's is for the r²SCAN+rVV10 structure, as PBEsol's gap there plus the hybrid's change from it on a coarse mesh. The dielectric-dependent hybrid is PBE0 with its share of exact exchange set to 1 over PBEsol's mean optical permittivity there.", "definitions": "Permittivities are relative and at fixed strain, for one domain with classical ions at 0 K, and have no part from moving walls, hopping defects or carriers. a, b and c are the conventional axes of the ideal rock-salt structure, as this cell deforms them. Where it shears them, values along a, b and c are along the three perpendicular directions that lie nearest to them. A mean is a third of the trace. A numerical range is for every force constant being 0.1 eV/Å² stiffer or softer, and a permittivity is given as over a value where a direction that carries a dipole is too flat to resolve. The permittivity between two fields is the change in electric displacement over the change in field, each applied to the relaxed cell. An axis's soft mode is the lowest transverse vibration that gives at least a tenth of the ions' permittivity along it, or else the one that gives most. Where several give about a tenth, a slight change in the forces can change which that is. A negative frequency is an imaginary one. A polar distortion is one that allows a polarisation which the ions on their ideal sites wouldn't, and may be only a dopant's off-centring. Shifts are from the nearest ideal sites, less the anions' mean shift. Their polarisation has no part from the electrons, and includes that of the atoms that move around a dopant or vacancy, which isn't ferroelectricity. Space groups hold within 0.012 Å, and coordinations are Hoppe's effective ones. A cell's framework is the bonds of the cations on Sr's sites, up to 1.3 times each one's mean length. The cell counts as its phase while it keeps most of the ideal framework's bonds, gains few others, and keeps roughly its shape, so it may be tilted, distorted, or rebuilt around a dopant.", "known_errors": ["Against measurements, where the first method is judged by marks that were set beforehand. In these checks alone, a cell with any polar distortion counts as having a 1/ε of 0, since none of the measured crystals is ferroelectric.", "1/ε of rock-salt oxides at room temperature, in r²SCAN+rVV10, PBEsol and the LDA: 4 values are off by a mean 20%, 32% and 29%, or with signs −18%, −32% and −27% (mark 20%). That passes.", "1/ε between undoped oxides or their axes, in r²SCAN+rVV10, PBEsol and the LDA: 20 changes are off by 23%, 24% and 26% of their mean size (mark 50%); the sign is right in 20, 20 and 20 of 20 (mark 80%). That passes. Scored again afterwards, with each polar cell's own permittivity: 20 changes are off by 24%, 26% and 26% of their mean size; the sign is right in 20, 19 and 20 of 20.", "1/ε with doping or alloying, in rutile, perovskites and MgO, where Al in rutile has only a sign, in r²SCAN+rVV10, PBEsol and the LDA: 7 changes are off by 132%, 122% and 136% of their mean size (mark 50%); the sign is right in 8, 5 and 7 of 10 (mark 80%). That misses. Scored again afterwards, with each polar cell's own permittivity: 7 changes are off by 62%, 72% and 63% of their mean size; the sign is right in 8, 6 and 7 of 10.", "The permittivity in a field has no check against measurements for such oxides.", "Undoped oxides' soft modes at room temperature, in r²SCAN+rVV10, PBEsol and the LDA: 11 values are off by a mean 17%, 27% and 15%, or with signs −14%, −27% and −9% (mark 15%). That misses.", "Undoped oxides' lattice constants at room temperature, in r²SCAN+rVV10, PBEsol and the LDA: 12 values are off by a mean 0.2%, 0.3% and 1.2%, or with signs −0.2%, −0.3% and −1.2% (mark 0.5%). That passes.", "Undoped oxides' optical permittivity, which for the first method is PBEsol's on its structure, in r²SCAN+rVV10, PBEsol and the LDA: 7 values are off by a mean 15%, 16% and 15%, or with signs 15%, 16% and 15% (mark 10%). That misses.", "Undoped oxides' gaps, mostly optical ones, in HSE06, the dielectric-dependent hybrid, r²SCAN+rVV10, PBEsol and the LDA: 18 values are off by a mean 8%, 6%, 29%, 42% and 40%, or with signs −2.6%, 3.0%, −29%, −42% and −40% (mark 10%); 11 changes are off by 38%, 20%, 38%, 48% and 43% of their mean size (mark 50%); the sign is right in 10, 11, 10, 9 and 10 of 11 (mark 80%). That passes.", "A finer k-mesh moved a soft mode's force constant by up to 0.1 eV/Å² in rutile, anatase and SrTiO₃, which is about 3% of a permittivity of 100, and 30% of one of 1,000. Equivalent axes can differ by as much. Four cases were repeated whole on finer meshes, which moved their gaps by under 1%.", "In the first 63 repeats in Quantum ESPRESSO, with other potentials, PBEsol's 1/ε differed by a median 3%. Soft crystals differed more: KTaO₃'s permittivity was about 330 here and 2,500 there, and BaO's 109 and 75.", "A doped cell is one arrangement, and not an average over them. So the arrangement, and the cell's shape, can decide the sign of a change, and of a trend with the share.", "The learned potential slightly favours polar forms. Of the first 135 cells that were searched again from another seed, two ended lower, by 1 and 4 meV per formula unit. "], "doubts": ["Some of these results are doubtful; see the notes after them."], "static_permittivity_along_a_b_c": {"r²SCAN+rVV10": [35.9, 42.0, 35.7], "PBEsol": [54.6, 76.8, 53.4], "LDA": [54.0, 84.8, 51.8]}, "mean_static_permittivity": {"r²SCAN+rVV10": 37.8, "PBEsol": 61.6, "LDA": 63.6}, "principal_static_permittivities": {"r²SCAN+rVV10": [33.4, 37.5, 42.6], "PBEsol": [48.4, 57.6, 78.8], "LDA": [45.2, 57.5, 87.9]}, "optical_permittivity_along_a_b_c": {"PBEsol on the r²SCAN+rVV10 structure": [4.1, 4.1, 4.1], "PBEsol": [4.11, 4.11, 4.11], "LDA": [4.12, 4.12, 4.12]}, "along b (the most polarisable axis in PBEsol)": {"static_permittivity's_numerical_range": {"r²SCAN+rVV10": [38.9, 45.8], "PBEsol": [65.2, 95.6], "LDA": [69.6, 113]}, "permittivity_between_fields_of_±1_MV_per_cm": {"r²SCAN+rVV10": 40.9, "PBEsol": 62.9, "LDA": 64.4}, "polarisation_gained_in_each_field_uC_per_cm2": {"r²SCAN+rVV10": [3.57, 3.5], "PBEsol": [5.7, 5.26], "LDA": [6.07, 5.17]}, "energy_stored_in_each_field_J_per_cm3": {"r²SCAN+rVV10": [1.75, 1.71], "PBEsol": [2.63, 2.36], "LDA": [2.75, 2.25]}}, "soft_mode_along_a_b_c_per_cm": {"r²SCAN+rVV10": [129, 96, 129], "PBEsol": [60, 60, 65], "LDA": [56, 56, 63]}, "its_share_of_the_ions'_permittivity": {"r²SCAN+rVV10": [0.22, 0.23, 0.19], "PBEsol": [0.12, 0.52, 0.21], "LDA": [0.15, 0.63, 0.26]}, "the_cell's_lowest_and_highest_optical_vibration_per_cm": {"PBEsol": [60, 404]}, "gap_eV": {"r²SCAN+rVV10": 2.61, "PBEsol": 2.14, "LDA": 1.99, "HSE06": 3.67, "dielectric-dependent hybrid": 4.34}, "dielectric-dependent_hybrid's_share_of_exact_exchange": 0.244, "space_group": {"r²SCAN+rVV10": "P1, barely polar", "PBEsol": "P1, barely polar", "LDA": "P1, whose arrangement is itself polar"}, "a_b_c_A": {"r²SCAN+rVV10": [5.34, 5.339, 5.34], "PBEsol": [5.317, 5.316, 5.317], "LDA": [5.262, 5.262, 5.261]}, "angles_deg": {"r²SCAN+rVV10": [90.0, 90.2, 90.2], "PBEsol": [90.0, 90.2, 90.2], "LDA": [90.0, 90.2, 90.2]}, "volume_per_formula_unit_A3": {"r²SCAN+rVV10": 38.06, "PBEsol": 37.57, "LDA": 36.42}, "mean_polar_shift_of_Sr_along_a_b_c_A": {"r²SCAN+rVV10": [0.002, -0.002, -0.002], "PBEsol": [0.003, -0.004, -0.004], "LDA": [0.003, -0.007, -0.005]}, "polarisation_of_the_ions'_shifts_by_formal_charges_uC_per_cm2": {"r²SCAN+rVV10": 0.5, "PBEsol": 0.8, "LDA": 1.1}, "what_explains_them_in_r²SCAN+rVV10": {"by_element": {"Ba": {"mean_bond_A": 2.709, "shortest_bond_A": 2.647, "coordination": 5.9, "largest_shift_A": 0.06, "mean_PBEsol_born_charge_along_a_b_c_e": [2.76, 2.74, 2.76]}, "Sr": {"mean_bond_A": 2.624, "shortest_bond_A": 2.569, "coordination": 5.9, "largest_shift_A": 0.07, "mean_PBEsol_born_charge_along_a_b_c_e": [2.46, 2.47, 2.46]}, "O": {"largest_shift_A": 0.15, "mean_PBEsol_born_charge_along_a_b_c_e": [-2.61, -2.61, -2.61]}}, "framework's_bonds": {"ideal": 96, "lost": 0, "new": 0}, "valence_edge": {"over_the_mean_potential_at_the_oxygen_cores_eV": 121.42, "elements'_shares": {"O": 0.86, "Ba": 0.13}}, "conduction_edge": {"over_the_mean_potential_at_the_oxygen_cores_eV": 124.03, "elements'_shares": {"Sr": 0.5, "Ba": 0.47}}}, "changes": {"from": "rock-salt SrO, stress-free", "1000 over the mean static permittivity": {"r²SCAN+rVV10": -32.3, "PBEsol": -34.7, "LDA": -38.4, "methods_agree_on_the_sign": "yes"}, "the permittivity between fields of ±1 MV/cm along the most polarisable axis": {"r²SCAN+rVV10": 24.0, "PBEsol": 43.3, "LDA": 45.7, "methods_agree_on_the_sign": "yes"}, "the gap, in eV": {"r²SCAN+rVV10": -1.14, "PBEsol": -1.05, "LDA": -1.12, "HSE06": -1.14, "dielectric-dependent hybrid": -1.28, "methods_agree_on_the_sign": "yes"}}, "r²SCAN+rVV10_structure": {"cell_A": [[5.322, 5.331, 5.331], [5.34, 5.331, -5.349], [-5.339, 5.348, -5.331]], "fractional_positions": {"Ba": "0.2495 0.0027 0.7476; 0.9996 0.0026 0.0015; 0.9961 0.7533 0.7425; 0.0001 0.4999 0.4997; 0.2538 0.4959 0.2539; 0.7479 0.5000 0.7483; 0.5019 0.4957 0.0019; 0.7460 0.7534 0.0000", "Sr": "0.0038 0.2426 0.2533; 0.2573 0.2427 0.0079; 0.4997 0.2503 0.7495; 0.2500 0.7539 0.4956; 0.4968 0.0034 0.4941; 0.7470 0.0034 0.2497; 0.7454 0.2507 0.4955; 0.4996 0.7537 0.2539", "O": "0.9927 0.0061 0.4874; 0.9987 0.2504 0.7487; 0.0097 0.4805 0.0101; 0.5015 0.0059 0.0077; 0.2568 0.9992 0.2563; 0.4999 0.4999 0.5006; 0.9982 0.7599 0.2578; 0.2584 0.4914 0.7503; 0.2584 0.2420 0.5004; 0.5058 0.2375 0.2556; 0.7348 0.0142 0.7343; 0.4907 0.7601 0.7309; 0.2623 0.7500 0.0122; 0.7515 0.4908 0.2581; 0.7501 0.2420 0.0083; 0.7361 0.7658 0.4862"}}, "notes_on_the_results": {"doubts": ["In the LDA a vibration that carries a dipole is so soft that the static permittivity along b (the most polarisable axis in PBEsol) is uncertain by more than 20%.", "In the LDA the cell is polar, so its permittivity may be a frozen ferroelectric's, and far from that at room temperature."]}, "run_times": ["a search with the learned potential PET-MAD, 3 runs (16 to 32 atoms): 40 to 65 s each on 16 vCPUs (AMD EPYC, Intel Xeon).", "PBEsol relaxation in VASP, 2 runs (32 atoms): 698 to 826 s each on 32 vCPUs (AMD EPYC).", "PBEsol forces on displaced atoms in VASP, 14 runs (32 atoms): 1,608 to 2,882 s each on 32 vCPUs (AMD EPYC, Intel Xeon).", "r²SCAN+rVV10 relaxation in VASP, 2 runs (32 atoms): 1,206 to 1,568 s each on 32 vCPUs (AMD EPYC).", "PBEsol permittivity and Born charges by perturbation theory in VASP, 2 runs (32 atoms): 2,410 to 5,228 s each on 32 vCPUs (AMD EPYC).", "r²SCAN+rVV10 forces on displaced atoms in VASP, 15 runs (32 atoms): 1,004 to 1,893 s each on 32 vCPUs (AMD EPYC).", "r²SCAN+rVV10 relaxation under constant forces in VASP, 2 runs (32 atoms): 2,453 to 2,919 s each on 32 vCPUs (AMD EPYC).", "r²SCAN+rVV10 levels on a fine mesh in VASP (32 atoms): 813 s on 32 vCPUs (AMD EPYC).", "PBEsol relaxation under constant forces in VASP, 2 runs (32 atoms): 688 to 908 s each on 32 vCPUs (AMD EPYC).", "PBEsol levels on a fine mesh in VASP, 2 runs (32 atoms): 416 to 478 s each on 32 vCPUs (AMD EPYC).", "LDA relaxation in VASP (32 atoms): 395 s on 32 vCPUs (AMD EPYC).", "LDA forces on displaced atoms in VASP, 4 runs (32 atoms): 1,302 to 1,813 s each on 32 vCPUs (AMD EPYC, Intel Xeon).", "LDA permittivity and Born charges by perturbation theory in VASP (32 atoms): 2,215 s on 32 vCPUs (AMD EPYC).", "LDA relaxation under constant forces in VASP, 2 runs (32 atoms): 772 to 1,010 s each on 32 vCPUs (AMD EPYC, Intel Xeon).", "LDA levels on a fine mesh in VASP (32 atoms): 498 s on 32 vCPUs (AMD EPYC).", "HSE06 single point in VASP, 3 runs (16 to 32 atoms): 338 to 2,659 s each on 32 vCPUs (AMD EPYC, Intel Xeon).", "dielectric-dependent hybrid single point in VASP (32 atoms): 2,988 s on 32 vCPUs (AMD EPYC).", "PBEsol relaxation in VASP, 4 runs (16 atoms): 122 to 214 s each on 16 vCPUs (AMD EPYC).", "PBEsol forces on displaced atoms in VASP, 2 runs (16 atoms): 356 to 486 s each on 16 vCPUs (AMD EPYC).", "r²SCAN+rVV10 relaxation in VASP, 2 runs (16 atoms): 925 to 1,218 s each on 16 vCPUs (AMD EPYC).", "PBEsol permittivity and Born charges by perturbation theory in VASP, 2 runs (16 atoms): 752 to 1,070 s each on 16 vCPUs (AMD EPYC).", "r²SCAN+rVV10 forces on displaced atoms in VASP, 3 runs (16 atoms): 663 to 1,448 s each on 16 vCPUs (AMD EPYC).", "LDA relaxation in VASP, 2 runs (16 atoms): 287 to 299 s each on 16 vCPUs (AMD EPYC).", "LDA forces on displaced atoms in VASP, 2 runs (16 atoms): 158 to 439 s each on 16 vCPUs (AMD EPYC, Intel Xeon).", "PBEsol levels on a fine mesh in VASP, 2 runs (16 atoms): 141 to 188 s each on 16 vCPUs (AMD EPYC, Intel Xeon)."]}